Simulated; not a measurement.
{"title": "A matched pair for the selective deposition of HfO₂: HfI₄, with no inhibitor, on Cu(111) and on hydroxylated Si₃N₄", "precursor": "HfI₄ [hafnium tetraiodide]", "series": ["Selective deposition: each precursor, with no inhibitor, on two surfaces. The first is bare Cu(111), and the second is β-Si₃N₄(0001) with 6.0 OH and 6.0 NH per nm²", "Selective deposition: HfI₄ [hafnium tetraiodide], with no inhibitor, on two surfaces. The first is bare Cu(111), and the second is each member in turn"], "method": "Plane-wave PAW DFT, on periodic slabs. Learned potentials quenched any glass and proposed the poses and paths, and r²SCAN+rVV10 refined the lowest, so it gives the structures, bond lengths and charges. The other functionals' energies are single points on those structures, with hybrids only where the slab has a gap. A lower pose or path may exist, and only a few sorts of first reaction were searched.", "known_errors": "Such calculations failed our test of whether they predict a measured selectivity. A kinetic rule, which we fixed beforehand, turned their energies into a call of growth on one surface, on the other, or with no selectivity. It was right for 22 of 50 published cases (44%), where always saying “no selectivity” is right for 25. Of the 25 selective cases it got 6 and had 3 backwards, and it called 9 of the other 25 selective. Where all the functionals agreed it was right for 19 of 38. On 24 further cases it got 11, as does that same guess. This tests the slabs, the energies and that rule together, and says nothing of any one energy's accuracy. The simpler comparisons of rates that are given here weren't tested themselves, and neither they nor the methods' agreement should be read as a forecast of whether or where a film grows. Each surface is one small, ideal patch, which is taken to stay as it is. A rate is that of the most reactive site that was found, however scarce, so a face with few such sites can seem as reactive as one with many. Steps, grain boundaries, dirt, later reactions, the precursor's decomposition in the gas and the growth of nuclei are left out, so a ratio of first steps' rates isn't a film's selectivity. This method's transition states missed our check against measurements: r²SCAN+rVV10 put 18 of 19, mostly of small molecules on silicon and metals, lower against the gas than experiments do, and was off by 0.38 eV on average (76% of their mean size, or 3.7 decades in a rate at 250 °C), and rev-vdW-DF2 by 0.30 eV (59%). A second check judged r²SCAN+rVV10's mean errors by pass marks that we fixed beforehand. Its measurements are mostly of small molecules, and its desorptions mostly of weakly bound ones, near 200 K. The 55 free-energy barriers to desorption from metals were 22% off, mostly too high, which passes, but is no better than guessing one value for all (rev-vdW-DF2 was 30% off, mostly too low, and misses). Without Au and Ag r²SCAN+rVV10's error is 32%, which would miss. The 31 on bare oxides and graphite were 18% off, which passes (rev-vdW-DF2 was 29% off, and misses). The 20 prefactors of desorption were 1.5 decades off, mostly too high, which only just passes, but is no better than guessing one value for all. The 16 free-energy barriers to a first reaction on metals were 26% off, mostly too low, which misses (rev-vdW-DF2 was 26% off, mostly too low, and misses). The 14 free-energy barriers to a layer's decomposition on metals were 51% off, mostly too high, which misses, and is no better than guessing one value for all (rev-vdW-DF2 was 50% off, and misses). The worst was four times too high, in a perfect layer that left its fragments no free site, and 3 more layers gave no value. The 10 chances that a precursor reacts at a collision were 4.2 decades off, too high in 8, which misses, and is no better than guessing one value for all (rev-vdW-DF2 was 4.0 decades off, too high in 8, and misses). About half of those references are our estimates from the dose that saturates a face, whereas the calculation is for its best site. The 12 chances that H₂ or CH₄ reacts at a collision with a metal were 1.6 decades off, too high in 12, which passes (rev-vdW-DF2 was 1.0 decades off, too high in 10, and passes). The 43 full layers' densities were 27% off, which misses. On metals the outcome was right for 42 of 43 molecules that react on heating, and 18 of 27 that leave whole, which misses. Another 5 of its slowest cases hadn't ended. No rate was checked for a precursor of Mo, Ru or Hf, on a native oxide, or for any precursor on a layer. The hydroxylated Si₃N₄ slab isn't in its lowest form. The values here count from the slab as it was prepared, unless they say otherwise.", "definitions": "Energies are electronic ones, in eV, with no zero-point term. A binding energy, a top and a reaction energy count from the surface and the molecule apart, and are negative where they lie lower. A reaction's top is its highest saddle, or what stands in for one, and its products may lie higher still. Its barrier is that top above the whole molecule's bound state, as it's given. No barrier was searched between that state and the gas or a path's start, so the desorption barrier is taken as the binding's size. A reaction's values are those of the site where its path was followed, and its product may lie lower at another. A table of the fastest reaction's rates takes each method's own fastest at each temperature. A star marks what is bound to the surface, and ·H a molecule or ligand that has taken up a hydrogen.", "rates": {"about": "Rates are by transition-state theory, from each named method's energies on r²SCAN+rVV10's structures, with a value for each temperature. The spread is the range of the methods' logarithms. rev-vdW-DF2 and optB88-vdW are close kin, so their agreement shows little. Gases are ideal, with their translation, rigid rotation, symmetry number and spin. Calculated vibrations are r²SCAN+rVV10's harmonic ones, of the whole molecule and of the surface's light atoms that it engages. A small imaginary one counts as real, and any under 50 cm⁻¹ is raised to that. Estimated vibrations come from a rule of ours, which turns a gas's rigid motions into soft vibrations and is fitted to calculated ones, so their prefactors are only typical ones. On 919 calculated states, most of them outside that fit, it misses the free energy's thermal part by 12% on average (about 13-fold in a rate at 280 °C), and by far more with bulky ligands, so it's shifted to match a like calculated state where there is one. Every site is taken to cover 0.2 nm², to match the calculated one, to ignore its neighbours and to trap each molecule that strikes it while it's empty. Desorption follows from that by detailed balance. “At once” marks a constant over kT/h, about 10¹³ s⁻¹, where this theory fails and no spread is given. A reaction's rate is how fast an unreacted site is converted for good, if that were its only reaction. A product can fall back until its by-product leaves, or until a further step uses it up, which is assumed to take a second. Only the time that a site spends unreacted is counted, so a rate can exceed that step's. The rate includes the wait for a molecule, so it can't exceed the collisions, and methods that all reach that limit may still differ on the barrier. Tunnelling, other conformers and a weakly bound molecule's free gliding are left out, so the spread isn't the whole error. These are single steps on an ideal face, and not rates of growth.", "celsius": [150, 250, 350], "pressures_Pa": {"precursor": 10}}, "surfaces": {"Cu(111)": {"is": "bare Cu(111)", "work_function_eV": {"r²SCAN+rVV10": 4.93}}, "hydroxylated Si₃N₄": {"is": "β-Si₃N₄(0001) with 6.0 OH and 6.0 NH per nm²", "note": "The crystal's own narrow channels run straight through the slab, to its held back. Its lowest empty level lies at its back.", "slab's_band_edges_from_the_vacuum_eV": {"r²SCAN+rVV10": {"highest_filled": -6.61, "lowest_empty": -1.92}, "HSE06-D3(BJ)": {"highest_filled": -7.25, "lowest_empty": -2.17}}}}, "precursor_on_the_clean_surfaces": {"Cu(111)": {"cell": "0.88 nm², 64 atoms before the gas, 4×4 k-points and 510 eV", "whole_molecule": {"held_by": "7 bonds between its Hf and the face's Cu and 8 bonds between its I and the face's Cu", "shortest_distances_Å": {"its Hf to the face's Cu": 2.39, "its I to the face's Cu": 2.74}, "its_most_stretched_bond": "Hf–I, by 10%", "bader_charge_of_the_bound_molecule_e": -0.05, "binding_energy_eV": {"r²SCAN+rVV10": -2.83, "rev-vdW-DF2": -2.14, "optB88-vdW": -2.1, "spread": "0.73 eV (26%)"}, "vibrations": "calculated", "desorption": {"log10_prefactor_per_second_at_250_C": 17.4, "log10_rate_constant_per_second": {"r²SCAN+rVV10": [-15.0, -8.8, -4.6], "rev-vdW-DF2": [-6.8, -2.1, 1.0], "optB88-vdW": [-6.3, -1.8, 1.3], "spread": [8.7, 7.0, 5.9]}}}, "fastest_reaction_by_r²SCAN+rVV10_at_250_C": {"equation": "HfI₄ → HfI₃* + I*", "doubts": ["Some of these results are doubtful; see the notes after them."], "sort": "scission of its Hf–I bond", "lengths_at_its_top_Å": {"Hf–I, parting": 3.89}, "bader_charge_of_the_gas's_atoms_at_its_end_e": 0.03, "reaction_energy_eV": {"r²SCAN+rVV10": -2.74, "rev-vdW-DF2": -2.12, "optB88-vdW": -2.14, "spread": "0.62 eV (23%)"}, "vibrations": "calculated", "log10_prefactor_per_second_at_250_C": 12.3, "notes_on_the_results": {"doubts": ["By r²SCAN+rVV10 at 250 °C its product mostly falls back, so its rate rests on the assumed further step, and would be higher if that is quicker, as when its parts move apart on the metal or one of them desorbs."]}}}, "hydroxylated Si₃N₄": {"cell": "1.50 nm², 150 atoms before the gas, 1×1 k-points and 540 eV", "doubts": ["Some of these results are doubtful; see the notes after them."], "whole_molecule": {"held_by": "1 bond between its Hf and the face's O and 4 hydrogen bonds between its I and the face's H", "shortest_distances_Å": {"its Hf to the face's O": 1.93, "its I to the face's H": 2.53}, "its_most_stretched_bond": "Hf–I, by 7%", "bader_charge_of_the_bound_molecule_e": -0.08, "binding_energy_eV": {"r²SCAN+rVV10": -1.59, "rev-vdW-DF2": -1.29, "optB88-vdW": -1.58, "HSE06-D3(BJ)": -2.0, "ωB97M-V": -1.88, "spread": "0.71 eV (45%)"}, "vibrations": "calculated", "desorption": {"log10_prefactor_per_second_at_250_C": 18.3, "log10_rate_constant_per_second": {"r²SCAN+rVV10": [0.9, 4.3, 6.5], "rev-vdW-DF2": [4.5, 7.1, 8.9], "optB88-vdW": [0.9, 4.3, 6.5], "HSE06-D3(BJ)": [-4.0, 0.3, 3.2], "ωB97M-V": [-2.6, 1.4, 4.1], "spread": [8.5, 6.8, 5.7]}}}, "fastest_reaction_by_r²SCAN+rVV10_at_250_C": {"equation": "O–H* + HfI₄ → O–HfI₃* + HI", "sort": "exchange of its I with the face's O–H", "lengths_at_its_top_Å": {"O–H, parting": 1.47, "H–I, forming": 1.76, "Hf–O, forming": 2.01}, "reaction_energy_with_the_by_product_in_the_gas_eV": {"r²SCAN+rVV10": -0.33, "rev-vdW-DF2": -0.28, "optB88-vdW": -0.48, "HSE06-D3(BJ)": -0.57, "ωB97M-V": -0.54, "spread": "0.29 eV (88%)"}, "desorption_barrier_of_the_by_product_eV": {"r²SCAN+rVV10": 0.43, "rev-vdW-DF2": 0.38, "optB88-vdW": 0.47, "HSE06-D3(BJ)": 0.52, "ωB97M-V": 0.45, "spread": "0.14 eV (33%)"}, "vibrations": "calculated", "log10_prefactor_per_second_at_250_C": 13.4, "notes_on_the_results": {"doubts": ["A path with a saddle 0.50 eV lower was passed over, for its poorer product or its other stages."]}}, "other_reactions": [{"equation": "N–H* + HfI₄ → N–HfI₃* + HI", "doubts": ["Some of these results are doubtful; see the notes after them."], "r²SCAN+rVV10": {"reaction_energy_with_the_by_product_in_the_gas_eV": 0.34}, "notes_on_the_results": {"doubts": ["Its saddle is very loose, or another motion's."]}}], "notes_on_the_results": {"doubts": ["One of the face's protons moved to, or well towards, another atom under the bound molecule. The binding includes that, and no barrier to it was searched for."]}}}, "comparison": {"about": "These are calculated steps on ideal slabs, and no forecast of whether or where a film grows, even where the methods agree. A rule that we built on such steps called 22 of 50 published cases of selective deposition rightly (44%), where always saying “no selectivity” gets 25. What follows comes from the same states as the rates above. The precursor's uptake is how often an empty site gains it for at least a second. Where the bound molecule stays that long, every collision is assumed to count, less any that a calculated saddle before that state turns back. Otherwise it's the collisions times the chance of its likeliest reaction that leaves its central atom there. It has a range where a product can fall back or carry that atom off, or where the whole molecule, if it ignored its neighbours, would fill most sites but leaves within a second, as the further step that uses that state up takes a second or no time. Where r²SCAN+rVV10 has a by-product leave within that second, its calculated exit is the further step, and gives no range.", "log10_of_the_precursor's_uptake_on_Cu(111)_over_that_on_hydroxylated Si₃N₄": {"r²SCAN+rVV10": ["0.0 to 5.7", 5.6, 5.5], "rev-vdW-DF2": [7.2, 6.8, 5.5], "optB88-vdW": ["0.0 to 4.2", 4.4, 3.7], "spread": [7.2, 2.4, 1.8]}, "at_250_C": "By r²SCAN+rVV10, on Cu(111) the precursor binds by 2.8 eV and stays, and is assumed to be taken up at every collision, which is an upper limit, as any barrier on its way in is left out. On hydroxylated Si₃N₄ the precursor is taken up by reacting (O–H* + HfI₄ → O–HfI₃* + HI), at about 10^-2 s⁻¹. On hydroxylated Si₃N₄ that reaction may have an easier way than the one that is given, so the rate may be too low. Its calculated uptake is at least tenfold faster on Cu(111) by all 3 methods."}, "run_times": {"about": "Measured hours of all the calculations that this pair draws on, most of which other records share. A card is a GPU.", "programs": ["dft", "dft", "PET-MAD-S 1.6.0", "dft-python", "simple-dftd3 1.7"], "r²SCAN+rVV10": {"core_hours": 127.72}, "rev-vdW-DF2": {"core_hours": 9.91}, "optB88-vdW": {"core_hours": 13.35}, "HSE06-D3(BJ)": {"core_hours": 14.21, "card_hours": 0.01}, "ωB97M-V": {"core_hours": 97.0, "card_hours": 0.01}, "searches, and other runs": {"core_hours": 152.55, "card_hours": 0.07}}}